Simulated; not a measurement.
{"formula": "Ba2Ni4Ga3Sn", "space_group": "P-4m2", "property": "electric field gradients and quadrupole couplings", "method": {"name": "r²SCAN", "program": "dft", "known_error": "In our tests on 74 crystals, 83 quadrupole couplings of various elements lay typically 10% from the measured ones, and within 25% four times in five, though small ones can be far off."}, "notes": ["Spin–orbit coupling is left out, which can move the gradients at and beside Sn. In our tests it moved some heavy elements' by next to nothing, and Bi's in Bi₂Se₃ by over half."], "caution": "Some of these results are doubtful; see the notes after them.", "structure": {"cell": {"a": 4.377, "c": 10.37}, "sites": [["Ba", "2g", 0, 0.5, 0.2375], ["Ni", "1a", 0, 0, 0], ["Ni", "1b", 0.5, 0.5, 0], ["Ni", "2g", 0, 0.5, 0.6299], ["Ga", "1c", 0.5, 0.5, 0.5], ["Ga", "2g", 0, 0.5, 0.8961], ["Sn", "1d", 0, 0, 0.5]], "relaxed_in": "r²SCAN", "starting_structure": "a guess, made by putting other elements into a known structure and scaling its cell"}, "values": {"sites": null}, "ground_state": {"method": "r²SCAN", "program": "dft", "energy_above_hull_meV_per_atom": 205, "magnetic_order": "none"}, "notes_on_the_results": {"notes": ["The gradients are for atoms at rest. Vzz is the tensor's principal value of largest size, in 10²¹ V/m², and η its asymmetry. C_Q is the size of eQVzz/h, for ⁶⁹Ga, which has spin 3/2 and Q = +171 mb (Stone, IAEA, INDC(NDS)-0833, 2021). A site's number counts its element's sites in the structure's order. None is given as a value, since a gradient at Ga didn't settle.", "At Ga1, Vzz = −2.44 along c and η = 0, so ⁶⁹Ga has C_Q = 10.1 MHz and its NQR line at 5.05 MHz.", "The gradient at Ga2 didn't settle, since its Vzz of about −0.28 changes by 0.08 on a coarser mesh of k-points.", "By Löwdin's projections, Ga1's p orbital along the axis of Vzz holds 0.77 electrons, and the two across it 0.70 each on average. These counts move charge from anions to cations, so they compare only between sites with like neighbours, and to about 0.03 electron. In our tests an imbalance of under 0.2 electron followed the gradient poorly.", "Vzz at other sites: Ba +1.38 (with η = 0.88, so of unsure sign), Ni1 +2.09, Ni2 +2.12, Ni3 +2.24, Sn −12.0.", "At another element's site that isn't called unsure, a coarser mesh of k-points may change the gradient by up to a quarter, or by 0.04 × 10²¹ V/m² where it is small."]}, "run_times": {"this_property": ["r²SCAN single point with electric field gradients, 2 runs (10 atoms): 23 s (968 k-points) and 41 s (1,960 k-points) on 16 vCPUs (AMD EPYC).", "r²SCAN single point (10 atoms, 432 k-points): 50 s on 4 vCPUs (AMD EPYC).", "Together these used 20 vCPU-minutes."]}}